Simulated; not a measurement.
{"formula": "SrAl5", "space_group": "P6/mmm", "property": "Bader charges", "method": {"name": "r²SCAN, with Bader's analysis of the density", "program": "our DFT code", "known_error": "In our tests on over 100 crystals, our DFT code's and VASP's mean charges of an element differed by 0.01 e in the median, and by about 0.3 e at most, in perchlorates, where our DFT code's match a calculation with all the electrons."}, "notes": ["Sites are numbered by element in the order of the structure's list, and are given only where an element's atoms differ by 0.05 e or more.", "A Bader charge is not an oxidation state: in a salt it's usually smaller, and in an alloy it also counts how the atoms share the space.", "Our own script averages the atoms' charges, and gives any maximum of the density on a bond between two like atoms of a non-metal or metalloid to those atoms.", "Electrons between the atoms, as in an electride, count as an atom's unless the density has a maximum there."], "structure": {"cell": {"a": 5.74, "c": 4.345}, "sites": [["Sr", "1a", 0, 0, 0], ["Al", "2c", "1/3", "2/3", 0], ["Al", "3g", 0.5, 0, 0.5]], "relaxed_in": "r²SCAN", "starting_structure": "a calculated one from the Open Quantum Materials Database"}, "values": {"mean_charges_e": {"Sr": 1.29, "Al": -0.26}, "charges_of_unlike_sites_e": {"Al1": -0.42, "Al2": -0.15}, "mean_basin_volumes_Å3": {"Sr": 19.5, "Al": 20.9}}, "ground_state": {"method": "r²SCAN", "program": "our DFT code", "energy_above_hull_meV_per_atom": 63, "magnetic_order": "none"}, "run_times": {"this_property": ["Our DFT code, r²SCAN single point with Bader charges (6 atoms, 891 k-points): 10 s on 4 vCPUs (AMD EPYC)."]}}